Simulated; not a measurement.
{"reaction": "YCl2(hmds) → YCl2 + hmds", "what": "Loss of hmds from (bis(trimethylsilyl)amido)dichloroyttrium as a radical, in the gas", "ligands": {"hmds": "bis(trimethylsilyl)amido"}, "about": "Each species is calculated as one uncharged molecule in vacuum, in its lowest form found, whatever its form in a real solid, liquid or vapour. Molecules are chosen to fill series, and some have never been made.", "series": ["Loss of hmds from MCl2(hmds) as a radical, in the gas", "Loss of X from YCl2X as a radical, in the gas", "Loss of hmds from Y(hmds)Z2 as a radical, in the gas"], "method": {"program": "The DFT code, in Gaussian basis sets, with all electrons and scalar relativity (X2C).", "structures": "Shapes, conformers and spins were searched with the learned potential OrbMol-v2. The lowest few of each spin were then relaxed in PBE0-D3(BJ), which also gave the harmonic vibrations. That used x2c-TZVPPall on C and H, and the energies' basis on other atoms.", "energies": "Single points on those structures, each with a search for lower electronic states, in x2c-TZVPPall (quadruple zeta from K on) with added diffuse functions, and with no counterpoise correction. Open shells are unrestricted, and so is a singlet where that lowers it. Each species has the spin that is lowest in ωB97M-V, which is the main method. ωB97M(2) is a double hybrid. Its second-order term can fail badly for a partly filled d shell, above all in the first row.", "CCSD(T)": "On restricted Hartree–Fock orbitals, in x2c-TZVPPall, plus MP2's change on going to x2c-QZVPPall with added diffuse functions. Hf to Hg instead have cc-pwCVTZ-PP and cc-pwCVQZ-PP, with core potentials. The valence is correlated, with any shells just under it, and the rest is frozen. It isn't extrapolated to a complete basis.", "thermal_terms": "An ideal gas at 1 bar, of rigid rotors with PBE0-D3(BJ)'s unscaled harmonic vibrations. The entropy of modes under about 100 cm⁻¹ is damped by Grimme's formula. Only one conformer counts, so entropies and free energies of floppy molecules are rough. All the methods share these terms, and the spin–orbit shift.", "charges_and_bond_orders": "Intrinsic charges and spin populations come from the DFT code's own form of intrinsic atomic orbitals, and bond orders are Wiberg–Mayer indices in similar orbitals.", "spin_orbit_coupling": "Its shift is that of self-consistent two-component PBE0, in a triple-zeta basis with spin–orbit core potentials on heavy atoms. A light degenerate radical has its first-order lowering instead, and a free F, Cl or Br atom has its hydride's shift plus that lowering (an atom's from the DFT code's built-in PBE atom)."}, "check_against_measurements": "This reaction counts as unchecked, as the check had too few cases like it. On 30 measured transition metals' bond enthalpies (nearly all to F, Cl or methyl, and none of them to Zr or Hf), ωB97M-V is off by a mean of 18 kJ/mol (4.8%), and passes the marks that were set beforehand.", "check_of_the_search": "Of 139 random reactions that were searched again, with 2.5 times the effort and other random starts, 0 of 263 species and 2 of 32 saddles came out over 4 kJ/mol lower. The largest fall in a barrier was 41 kJ/mol (13%). The reaction enthalpies moved by a mean of 0.1 kJ/mol (0.04%). That leaves out 1 whose repeat hadn't ended.", "products_less_reactants": {"enthalpy_at_298_K_kJ_per_mol": {"ωB97M-V": 505.1, "PBE0-D3(BJ)": 487.8, "r²SCAN-D4": 480.8, "ωB97M(2)": 501.6, "CCSD(T)": 512.0}, "agreement": "The 5 values agree on its sign. They span 31 kJ/mol, or 6% of ωB97M-V's.", "its_parts_kJ_per_mol": {"ωB97M-V electronic energy": 511.1, "spin–orbit shift": 0.0, "PBE0-D3(BJ) zero-point energy": -6.8, "heating to 298 K": 0.8}, "PBE0-D3(BJ)_entropy_at_298_K_J_per_mol_K": 220, "ωB97M-V_Gibbs_energy_at_1_bar_kJ_per_mol": {"298 K": 440, "500 K": 393, "700 K": 346}, "D3(BJ)_dispersion's_part_of_PBE0's_value_kJ_per_mol": 24.5}, "the_broken_bond_in_PBE0-D3(BJ)": {"ligand": "hmds", "distances_Å": {"Y–N": 2.152}, "bond_order": 0.76, "relaxed_force_constant_N_per_m": 190, "ligand's_intrinsic_charge_e": -0.25, "ligand's_Bader_charge_e": -0.61, "electronic_energy_to_part_the_unrelaxed_fragments_kJ_per_mol": 538, "their_relaxation_afterwards_kJ_per_mol": {"the rest": -5, "the ligand": -41}}, "ceilings_on_the_rate": {"method": "A rough ceiling, as no path was searched: the equilibrium constant, times the rate at which the two products would rejoin if every collision of hard spheres 5 Å across did so, and at most kT/h. A barrier to rejoining, a change of spin or the need to line up makes the real rate lower, perhaps by powers of ten. It's the forward rate alone, in the high-pressure limit, so a small molecule at a reactor's pressure can be far slower, and a surface far faster. The rates aren't checked against measurements, and an error of 10 kJ/mol changes one 8-fold at 300 °C. The methods share their entropies, whose error can be tenfold too, and isn't in the spread.", "200 °C": {"log10_of_the_rate_per_s": {"ωB97M-V": -34.4, "PBE0-D3(BJ)": -32.5, "r²SCAN-D4": -31.7, "ωB97M(2)": -34.0, "CCSD(T)": -35.2}, "spread_across_methods_in_powers_of_ten": 3.4, "in_ωB97M-V": {"set_by": "the products' parting", "ΔH_kJ_per_mol": 503, "log10_of_the_prefactor_of_exp(−ΔH/RT)_per_s": 21.1}}, "300 °C": {"log10_of_the_rate_per_s": {"ωB97M-V": -24.7, "PBE0-D3(BJ)": -23.1, "r²SCAN-D4": -22.4, "ωB97M(2)": -24.3, "CCSD(T)": -25.3}, "spread_across_methods_in_powers_of_ten": 2.8, "in_ωB97M-V": {"set_by": "the products' parting", "ΔH_kJ_per_mol": 502, "log10_of_the_prefactor_of_exp(−ΔH/RT)_per_s": 21.1}}, "400 °C": {"log10_of_the_rate_per_s": {"ωB97M-V": -17.8, "PBE0-D3(BJ)": -16.5, "r²SCAN-D4": -15.9, "ωB97M(2)": -17.5, "CCSD(T)": -18.3}, "spread_across_methods_in_powers_of_ten": 2.4, "in_ωB97M-V": {"set_by": "the products' parting", "ΔH_kJ_per_mol": 500, "log10_of_the_prefactor_of_exp(−ΔH/RT)_per_s": 21.0}}}, "species": [{"species": "YCl2(hmds)", "name": "(bis(trimethylsilyl)amido)dichloroyttrium", "formula": "C6H18Cl2NSi2Y", "spin": "singlet", "starts_relaxed": {"by the learned potential": 32, "by DFT, until clearly higher": 1}, "in_PBE0-D3(BJ)": {"bonds_to_the_centre": [{"ligand": "Cl", "count": 2, "distances_Å": {"Y–Cl": 2.48}, "bond_order": 0.83, "relaxed_force_constant_N_per_m": 162, "ligand's_intrinsic_charge_e": -0.48}, {"ligand": "hmds", "count": 1, "distances_Å": {"Y–N": 2.152}, "bond_order": 0.76, "relaxed_force_constant_N_per_m": 190, "ligand's_intrinsic_charge_e": -0.25}], "angles_degrees": {"Cl–Y–Cl": [127], "Cl–Y–N": [117]}, "centre's_charge_e": {"intrinsic": 1.23, "Bader": 2.12}, "dipole_moment_D": 4.13, "highest_filled_level_eV": -7.3, "orbital_gap_eV": 6.62, "zero_point_energy_kJ_per_mol": 603.9, "entropy_at_298_K_J_per_mol_K": 619, "strongest_harmonic_infrared_bands_[cm⁻¹,km/mol]": [[768, 192], [850, 355], [886, 159], [1135, 606], [1272, 176]], "atoms_Å": "Y 0.000 0.000 0.000; Cl -0.730 1.768 1.578; Cl 2.113 -0.056 -1.296; C 0.558 -1.971 1.804; Si -0.905 -2.813 0.887; C -2.236 -3.150 2.151; C -0.266 -4.409 0.161; N -1.342 -1.660 -0.275; Si -2.361 -1.231 -1.559; C -1.732 0.519 -2.045; C -2.183 -2.326 -3.060; C -4.155 -1.064 -1.073; H 0.901 -2.659 2.579; H 0.298 -1.056 2.360; H 1.456 -1.796 1.190; H -1.891 -3.830 2.934; H -2.568 -2.222 2.622; H -3.105 -3.608 1.671; H 0.556 -4.219 -0.532; H 0.088 -5.095 0.934; H -1.059 -4.915 -0.395; H -0.705 0.554 -2.442; H -2.346 0.870 -2.877; H -1.865 1.295 -1.274; H -2.505 -3.343 -2.825; H -2.787 -1.970 -3.897; H -1.141 -2.374 -3.384; H -4.267 -0.375 -0.234; H -4.769 -0.702 -1.901; H -4.553 -2.033 -0.762"}}, {"species": "YCl2", "name": "yttrium dichloride", "formula": "Cl2Y", "spin": "doublet", "⟨S²⟩_in_ωB97M-V": 0.75, "starts_relaxed": {"by the learned potential": 8, "by DFT, until clearly higher": 3}, "in_PBE0-D3(BJ)": {"bonds_to_the_centre": [{"ligand": "Cl", "count": 2, "distances_Å": {"Y–Cl": 2.416}, "bond_order": 1.0, "relaxed_force_constant_N_per_m": 193, "ligand's_intrinsic_charge_e": -0.42}], "angles_degrees": {"Cl–Y–Cl": [125]}, "centre's_charge_e": {"intrinsic": 0.84, "Bader": 1.48}, "centre's_intrinsic_spin_population": 1.0, "dipole_moment_D": 3.05, "highest_filled_level_eV": -5.04, "orbital_gap_eV": 2.55, "zero_point_energy_kJ_per_mol": 4.7, "entropy_at_298_K_J_per_mol_K": 309, "strongest_harmonic_infrared_bands_[cm⁻¹,km/mol]": [[350, 23], [376, 106]], "atoms_Å": "Y 0.000 0.000 0.000; Cl 2.415 -0.073 0.029; Cl -1.364 0.538 -1.920"}}, {"species": "hmds", "name": "bis(trimethylsilyl)aminyl radical", "formula": "C6H18NSi2", "smiles": "C[Si](C)(C)[N][Si](C)(C)C", "spin": "doublet", "⟨S²⟩_in_ωB97M-V": 0.754}], "run_times": ["search over shapes, conformers and spins, with the learned potential OrbMol-v2, 3 runs (3 to 30 atoms): 12 to 276 s each on 4 vCPUs (AMD EPYC, Intel Xeon).", "PBE0-D3(BJ) relaxations and vibrations, in the DFT code (30 atoms): 475 s on 16 vCPUs (AMD EPYC).", "single points in four functionals, with PBE0's charges and bond orders, in the DFT code (30 atoms): 236 s on 16 vCPUs (AMD EPYC).", "PBE0-D3(BJ) relaxations and vibrations, in the DFT code (3 atoms): 136 s on 4 vCPUs (AMD EPYC).", "single points in four functionals, with PBE0's charges and bond orders, in the DFT code (3 atoms): 52 s on 4 vCPUs (AMD EPYC).", "PBE0-D3(BJ) relaxations and vibrations, in the DFT code (27 atoms): 251 s on 8 vCPUs (AMD EPYC).", "single points in four functionals, with PBE0's charges and bond orders, in the DFT code (27 atoms): 218 s on 8 vCPUs (AMD EPYC).", "PBE0 single points without and with spin–orbit coupling, in the DFT code (30 atoms): 42 s on 16 vCPUs (AMD EPYC).", "CCSD(T) in a triple-zeta basis, and MP2 in a quadruple-zeta one, in the DFT code, 2 runs (27 to 30 atoms): 78 to 80 s each on one H200.", "PBE0 single points without and with spin–orbit coupling, in the DFT code (3 atoms): 21 s on 4 vCPUs (AMD EPYC).", "CCSD(T) in a triple-zeta basis, and MP2 in a quadruple-zeta one, in the DFT code (3 atoms): 43 s on 8 vCPUs (AMD EPYC).", "PBE0 single points without and with spin–orbit coupling, in the DFT code (27 atoms): 136 s on 8 vCPUs (AMD EPYC).", "PBE0-D3(BJ) single points of the two unrelaxed fragments, in the DFT code (27 atoms): 37 s on 8 vCPUs (AMD EPYC)."]}